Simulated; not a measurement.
{"formula": "BaAl4Se7", "space_group": "Pc", "property": "the gap in a hybrid made for molecules, with unscreened exchange at long range", "method": {"name": "a long-range corrected hybrid, starting from the crystal as relaxed in r²SCAN+rVV10", "program": "dft", "settings": {"hybrid": "CAM-B3LYP"}, "run_in": "CAM-B3LYP", "as_run": ["The DFT code calculated the crystal as relaxed in r²SCAN+rVV10, with no atom moved, in CAM-B3LYP, which has 19% exact exchange at short range and 65% at long range, with parameters fitted to molecules."], "in_general": "CAM-B3LYP (Yanai et al., 2004) and LC-ωPBE (Vydrov and Scuseria, 2006) lack a crystal's screening. Spin–orbit coupling and zero-point motion are left out. Allowing for those, in our tests CAM-B3LYP's gaps were 1 to 3 eV too wide in semiconductors and main-group oxides, and LC-ωPBE's 4 to 5, reaching 5 and 7 with partly filled d shells. CAM-B3LYP was within about 1 eV in alkali halides and alkaline-earth fluorides. The DFT code gives the levels and the moments. Our own scripts find the band edges, taking levels between the k-mesh's points from a like hybrid of shorter range."}, "notes": ["The DFT code calculated the crystal as relaxed in r²SCAN+rVV10, with no atom moved, in CAM-B3LYP, which has 19% exact exchange at short range and 65% at long range, with parameters fitted to molecules."], "values": {"band_gap_by_CAM-B3LYP_in_eV": 6.21}, "structure": {"cell": {"a": 7.652, "b": 6.523, "c": 14.704, "beta": 121.17}, "sites": [["Ba", "2a", 0, 0.1444, 0], ["Al", "2a", 0.0739, 0.3452, 0.3184], ["Al", "2a", 0.3296, 0.1345, 0.8209], ["Al", "2a", 0.559, 0.338, 0.3051], ["Al", "2a", 0.5652, 0.4882, 0.0445], ["Se", "2a", 0.0025, -0.0003, 0.2673], ["Se", "2a", 0.2393, 0.394, 0.5025], ["Se", "2a", 0.2402, 0.4791, 0.739], ["Se", "2a", 0.4703, 0.0125, 0.2253], ["Se", "2a", 0.5596, 0.1358, 0.0061], ["Se", "2a", 0.7481, 0.4745, 0.7401], ["Se", "2a", 0.7788, 0.3522, 0.4913]], "relaxed_in": "r²SCAN+rVV10", "starting_structure": "a measured one from the Crystallography Open Database"}, "notes_on_the_results": {"notes": ["Band gap (CAM-B3LYP): 6.21 eV, direct, at the zone-boundary point k = (0, 0.5, 0). r²SCAN+rVV10's own gap is 2.89 eV, and direct. Here k is in the reciprocal axes of the conventional cell."]}, "run_times": {"this_calculation": ["CAM-B3LYP single point (24 atoms, 18 k-points): 2.1 min on 32 vCPUs (AMD EPYC).", "The DFT code, double-range-separated hybrid single point with band energies (24 atoms, 18 k-points, bands at 7 k-points): 3.0 min on 32 vCPUs (AMD EPYC).", "Together these used 2.7 vCPU-hours."]}}